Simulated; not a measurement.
{"formula": "Fe3Ni12Ge", "space_group": "P4/mmm", "property": "Bader charges", "method": {"name": "r²SCAN, with Bader's analysis of the density", "program": "our DFT code", "known_error": "In our tests on over 100 crystals, our DFT code's and VASP's mean charges of an element differed by 0.01 e in the median, and by about 0.3 e at most, in perchlorates, where our DFT code's match a calculation with all the electrons."}, "notes": ["Sites are numbered by element in the order of the structure's list, and are given only where an element's atoms differ by 0.05 e or more.", "A Bader charge is not an oxidation state: in a salt it's usually smaller, and in an alloy it also counts how the atoms share the space.", "Our own script averages the atoms' charges, and gives any maximum of the density on a bond between two like atoms of a non-metal or metalloid to those atoms.", "Electrons between the atoms, as in an electride, count as an atom's unless the density has a maximum there.", "The remaining notes are on the crystal's structure and ground state.", "r²SCAN puts the magnetic metals Cr, Fe and Co too low in energy beside many of their compounds, so one that has been made can seem unstable, most of all where that element is among its competing phases.", "r²SCAN can give a metal moments that are too large, or that the real one lacks, and can choose the wrong order."], "caution": "The crystal's structure or ground state is in some doubt; see the notes after the results.", "structure": {"cell": {"a": 3.52, "c": 14.085}, "sites": [["Fe", "1a", 0, 0, 0], ["Fe", "2g", 0, 0, 0.2488], ["Ni", "1c", 0.5, 0.5, 0], ["Ni", "1d", 0.5, 0.5, 0.5], ["Ni", "2h", 0.5, 0.5, 0.2493], ["Ni", "4i", 0, 0.5, 0.1244], ["Ni", "4i", 0, 0.5, 0.3727], ["Ge", "1b", 0, 0, 0.5]], "relaxed_in": "r²SCAN", "starting_structure": "a calculated one from the Alexandria database"}, "values": {"mean_charges_e": {"Fe": 0.53, "Ni": -0.15, "Ge": 0.17}, "charges_of_unlike_sites_e": {"Ni1": -0.17, "Ni2": -0.09, "Ni3": -0.16, "Ni4": -0.17, "Ni5": -0.12}, "mean_basin_volumes_Å3": {"Fe": 10.1, "Ni": 11.0, "Ge": 12.5}}, "ground_state": {"method": "r²SCAN", "program": "our DFT code", "energy_above_hull_meV_per_atom": 8, "magnetic_order": "ferromagnetic", "kind_of_order_is_decided_in_this_method": false}, "notes_on_the_results": {"notes": ["The remaining notes are on the crystal's structure and ground state.", "The magnetic order is undecided, since the lowest states are too close to rank with confidence."]}, "run_times": {"this_property": ["Our DFT code, r²SCAN single point with Bader charges (16 atoms, 1,568 k-points, spin-polarised): 2.0 min on 16 vCPUs (AMD EPYC)."]}}